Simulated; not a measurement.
{"formula": "AgPdSnSe4", "space_group": "Imma", "property": "orbital make-up of the electronic states", "method": {"name": "r²SCAN, with Löwdin's projections of the states", "program": "our DFT code", "known_error": "In our tests on 61 crystals, our DFT code and VASP agreed within 0.05 eV on a centre and 1 point on a share nine times in ten, but another choice of orbitals often changes a share by 10 to 60% of itself, and typically moves a centre by 0.1 eV, or by 0.3 for an early metal's d and 0.7 for a metal's p."}, "notes": ["Our DFT code projects the states on free atoms' orbitals, made orthogonal by Löwdin's method, and our own script averages over energy, so counts and shares are approximate.", "A shell's centre is the mean energy of the middle 80% of its filled states, over all its element's atoms, and its marks are the means around their 10% and 90% points. Its count includes its share of the bonds, so a formally empty shell has one too.", "Energies are from the Fermi level, and states are counted down to −12 eV, or −17 for Sn 5s, Sn 5p and Se 4p. A shell may have gaps between its marks, so its centre is a mean and needn't be a level. Weight in a distant band can pull a mark far out, and the centre too.", "Densities of states are of both spins, and are converged to about 5%, except beside narrow peaks and in dips. Those at the Fermi level are averaged over about 0.1 eV, so beside a steep edge they take in its tail.", "The rest of the states lies in shells that aren't named, such as most elements' outer s, or in no orbital, as between the atoms. Most metals' empty p shells aren't projected on, so their neighbours' counts and shares take in part of that weight.", "These states are calculated without spin–orbit coupling, which would split Se 4p and Sn 5p."], "values": {"filled_shells": {"Ag 4d": {"electrons_per_atom": 9.8, "centre_eV": -4.2, "lower_mark_eV": -5.3, "upper_mark_eV": -2.5}, "Pd 4d": {"electrons_per_atom": 8.8, "centre_eV": -3.73, "lower_mark_eV": -5.3, "upper_mark_eV": -2.0}, "Sn 5s": {"electrons_per_atom": 1.3, "centre_eV": -8.23, "lower_mark_eV": -13.8, "upper_mark_eV": -4.7}, "Sn 5p": {"electrons_per_atom": 2.0, "centre_eV": null, "lower_mark_eV": null, "upper_mark_eV": -2.3}, "Se 4p": {"electrons_per_atom": 4.5, "centre_eV": -3.45, "lower_mark_eV": -6.0, "upper_mark_eV": -1.2}}, "states_at_the_fermi_level_per_eV_per_atom": 0.34, "mean_states_per_eV_per_atom_in_ranges_from_the_fermi_level": {"−1.5 to 0 eV": 0.41, "−0.3 to 0 eV": 0.33, "0 to 0.3 eV": 0.37, "0 to 1.5 eV": 0.47}, "shares_at_the_fermi_level_percent": {"Se 4p": 55, "Pd 4d": 28, "Ag 4d": 3, "Sn 5s": 2, "Sn 5p": 2, "the rest": 10}, "states_at_the_fermi_level_per_eV_per_atom_of_its_element": {"Ag 4d": 0.06, "Pd 4d": 0.67, "Sn 5s": 0.051, "Sn 5p": 0.048, "Se 4p": 0.32}}, "structure": {"cell": {"a": 7.866, "b": 7.936, "c": 10.76}, "sites": [["Ag", "4e", 0, 0.25, 0.6419], ["Pd", "4c", 0.25, 0.25, 0.25], ["Sn", "4a", 0, 0, 0], ["Se", "8h", 0, 0.0357, 0.2472], ["Se", "8i", 0.2392, 0.25, 0.0133]], "relaxed_in": "r²SCAN", "starting_structure": "a calculated one from the Alexandria database"}, "ground_state": {"method": "r²SCAN", "program": "our DFT code", "energy_above_hull_meV_per_atom": 8, "magnetic_order": "none"}, "notes_on_the_results": {"notes": ["Part of Sn 5p lies far down, among the s bands, which pull its lower mark down to −13.9 eV, and can pull its centre too, which comes out at −6.06 eV, so neither is given as a value.", "Within 1.5 eV of the Fermi level the density of states, per eV and atom and averaged over about 0.1 eV, is highest (0.75) at −1.05 eV. Within 1.5 eV of the Fermi level it is lowest (0.057) at −0.65 eV."]}, "run_times": {"this_property": ["Our DFT code, r²SCAN single point with density of states (14 atoms, 7×7×7 k-mesh, 12×12×12 k-mesh for the density of states): 69 s on 16 vCPUs (AMD EPYC)."]}}